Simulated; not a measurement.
{"formula": "GaMo3Te3", "space_group": "P6_3/m", "property": "relaxed structure and formation energy", "method": {"name": "r²SCAN+rVV10", "program": "dft"}, "notes": ["A learned potential took the relaxation's first steps, and DFT finished it. No distortion of lower symmetry was looked for, except any that an order of spins or orbitals brings, so the crystal may be unstable against one.", "The values with spin–orbit coupling rest on a further run, with no atom moved. All the others leave it out.", "The hull is built from a list of measured and predicted phases of these elements, in the same method. Most of those were relaxed by a learned potential and then loosely by DFT, which in a few left the potential's cell as it was.", "In our tests the cohesive energies of 22 transition metals missed by 0.4 eV per atom on average, and a compound carries its elements' errors in proportion.", "The formation energy is relative to α-Ga, bcc Mo and trigonal Te.", "Our list of phases has no other structure of this formula, so none was compared."], "caution": "Some of these results are doubtful; see the notes after them.", "values": {"formation_energy_eV_per_atom": -0.208, "energy_above_hull_meV_per_atom": 83, "cohesive_energy_eV_per_atom": 4.29, "band_gap_eV": 0.0, "states_at_fermi_level_per_eV_per_atom": 0.07, "unenhanced_sommerfeld_coefficient_mJ_per_K2_per_mol_of_atoms": 0.18, "density_g_per_cm3": 7.3, "volume_Å3_per_atom": 24.06, "magnetic_order": "none", "formation_energy_with_spin_orbit_eV_per_atom": -0.2, "band_gap_with_spin_orbit_eV": 0.0, "states_at_fermi_level_with_spin_orbit_per_eV_per_atom": 0.07, "dimensions_of_bonding": 3, "is_polar": false, "nearest_neighbours_Å": {"Mo–Mo": 2.63, "Mo–Te": 2.82, "Ga–Te": 3.36}, "neighbours": {"Ga": "9 Te (6 at 3.36 and 3 at 3.61 Å) [GaTe₉ tricapped trigonal prism]", "Mo": "6 Mo (2 at 2.63 and 4 at 2.75 Å) and 4 Te (2 at 2.82 and 2 at 2.87 Å)", "Te": "4 Mo (2 at 2.82 and 2 at 2.87 Å) and 3 Ga (2 at 3.36 and 1 at 3.61 Å)"}, "shortest_distances_of_other_pairs_Å": {"Ga–Mo": 3.9}, "lowest_mixture_of_other_formulas": [{"formula": "Mo3Te4", "space_group": "R-3", "share_of_atoms": 0.6, "formation_energy_eV_per_atom": -0.291, "structure_is_from": "the Materials Project"}, {"formula": "Mo3Ga", "space_group": "Pm-3n", "share_of_atoms": 0.229, "formation_energy_eV_per_atom": -0.196, "structure_is_from": "the Materials Project"}, {"formula": "GaTe", "space_group": "C2/m", "share_of_atoms": 0.171, "formation_energy_eV_per_atom": -0.416, "structure_is_from": "the Materials Project"}], "energy_above_that_mixture_meV_per_atom": 83}, "structure": {"cell": {"a": 9.212, "c": 4.584}, "sites": [["Ga", "2c", "1/3", "2/3", 0.25], ["Mo", "6h", 0.0386, 0.181, 0.25], ["Te", "6h", 0.3873, 0.3049, 0.25]], "relaxed_in": "r²SCAN+rVV10", "before_relaxation": {"source": "a guess, made by putting other elements into another crystal's structure, and relaxing or resizing it with learned potentials", "space_group": "P6_3/m", "cell": {"a": 9.377, "c": 4.598}, "sites": [["Ga", "2c", "1/3", "2/3", 0.25], ["Mo", "6h", 0.0415, 0.1795, 0.25], ["Te", "6h", 0.3835, 0.2959, 0.25]]}}, "notes_on_the_results": {"notes": ["The states at the Fermi level are averaged over about 0.1 eV. Its bands overlap so little that this average may be what gives it most of them, so they and the Sommerfeld coefficient are only rough.", "Through its 9 Te, Ga shares faces with 2 Ga and 3 Mo, edges with 6 Ga and 6 Mo, and corners with 15 Mo. Through its 4 Te, Mo shares a face with 1 Ga, edges with 2 Ga and 4 Mo, and corners with 5 Ga and 4 Mo (Mo–Te–Mo 56 to 106°).", "The relaxed crystal is itself among the listed phases, one built by analogy with a form of InMo₃Te₃.", "No lower state came from starting with parallel spins.", "It has no gap, as the valence and conduction bands overlap, by at least 0.20 eV.", "With spin–orbit coupling it has no gap, as the valence and conduction bands overlap by at least 0.20 eV. Without it there is none, as they overlap by at least 0.20 eV. The two overlaps come from different k-points, so a change in them needn't all be the coupling's.", "Its bands, in r²SCAN+rVV10, touch or overlap only slightly, and that functional can close a real gap."], "on_the_method": {"known_error": "On compounds with a large volume per atom in our tests, it missed measured formation enthalpies by 0.06 eV per atom and volumes by 1.7% on average. Its competing phases and elements may have used any of our builds. Put on one zero, their energies agreed within 0.13 meV per atom in nine of ten, but about one magnetic run in fifty ended in another state."}}, "run_times": {"relaxation_and_ground_state": ["The learned potential PET-MAD, first guess at the structure, which DFT may not use (14 atoms): 12 s on 4 vCPUs (AMD EPYC).", "r²SCAN+rVV10 single point, 3 runs (14 atoms): from 22 s (128 k-points, light settings) to 24 s (45 k-points, spin-polarised) on 4 vCPUs (Intel Xeon), summing to 69 s.", "r²SCAN+rVV10 single point, 2 runs (14 atoms, 128 k-points, spin-polarised, light settings): 6 to 9 s each on 16 vCPUs.", "r²SCAN+rVV10 relaxation, 2 runs (14 atoms): 12 s (396 k-points, 2 steps) and 14 s (63 k-points, 7 steps) on 16 vCPUs.", "r²SCAN+rVV10 single point with band energies, 3 runs (14 atoms, 112 k-points): from 11 s (bands at 24 k-points) to 38 s (bands at 282 k-points) on 16 vCPUs (Intel Xeon), summing to 67 s.", "r²SCAN+rVV10 single point with density of states (14 atoms, 112 k-points, 896-point k-mesh for the density of states): 18 s on 16 vCPUs (Intel Xeon).", "r²SCAN+rVV10+SOC single point with density of states (14 atoms, 112 k-points, 896-point k-mesh for the density of states): 44 s on 16 vCPUs (Intel Xeon).", "r²SCAN+rVV10+SOC single point with band energies (14 atoms, 112 k-points, bands at 8 k-points): 24 s on 16 vCPUs (Intel Xeon).", "Together these used 57 vCPU-minutes."]}}